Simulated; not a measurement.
{"formula": "KCoBr2F", "space_group": "P2_1/m", "property": "band gap", "method": {"name": "HSE06, without phonons or spin–orbit coupling", "program": "dft", "known_error": "In our tests on 44 magnetic insulators of 3d metals, HSE06 missed the measured gap, mostly an edge of absorption, by 0.7 eV on average, and was usually too wide."}, "notes": ["Whether the gap is direct is judged in the zone of the magnetic cell, which is twice as large as the crystal's primitive cell and folds its bands.", "Excitations within a partly filled d shell can absorb light far below this gap.", "The remaining notes are on the crystal's structure and ground state.", "r²SCAN+U+rVV10 can choose the wrong magnetic order, or give one to a crystal that really has none."], "caution": "The crystal's structure or ground state is in some doubt; see the notes after the results.", "values": {"band_gap_eV": 4.05, "gap_type": "indirect", "least_direct_gap_eV": 4.16, "sizes_of_the_largest_moments_within_atomic_spheres_μB": {"Co": 2.51}}, "structure": {"cell": {"a": 7.304, "b": 3.968, "c": 9.4, "beta": 121.41}, "sites": [["K", "2e", 0.2844, 0.25, 0.1517], ["Co", "2e", 0.031, 0.25, 0.6833], ["Br", "2e", 0.2278, 0.25, 0.5146], ["Br", "2e", 0.7308, 0.25, 0.14], ["F", "2e", 0.9017, 0.25, 0.8168]], "relaxed_in": "r²SCAN+U+rVV10 (U = 2.3 eV on Co)", "starting_structure": "a calculated one from the Alexandria database"}, "ground_state": {"method": "r²SCAN+U+rVV10", "program": "dft", "energy_above_hull_meV_per_atom": 49, "band_gap_eV": 3.07, "magnetic_order": "antiferromagnetic"}, "notes_on_the_results": {"notes": ["The remaining notes are on the crystal's structure and ground state.", "The crystal's relaxation moved far from the starting structure."]}, "run_times": {"this_property": ["HSE06 single point with band energies (20 atoms, 12 k-points, bands at 5 k-points, spin-polarised): 88 s on 16 vCPUs (Intel Xeon)."]}}